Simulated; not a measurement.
{"series": "Ions by the loss of Cl from CCl2BrX, in the gas", "what_changes": "the ligand X", "about": "These values are gathered from the members' own records, and the series may have further members that aren't given here. A pair of members is compared in the methods that have both. The methods disagree on it if two put it in opposite orders, each by more than any stated margin, and it's otherwise too close to tell if one is within that margin. Signs are counted likewise. A percentage is null where the mean size is within the margin. Agreement between methods doesn't show that they're right.", "quantities": [{"quantity": "the threshold at 0 K of dissociative attachment, with the electron on what is lost, in eV", "methods_and_checks": ["A threshold is the least energy that an electron has to bring for the parts at rest, with no barrier or resonance calculated, and a negative one means that the step gives out energy. Single points in PySCF, in a triple-zeta basis with diffuse functions (quadruple zeta for CCSD(T)), on ωB97X-D3(BJ) structures, with a shared spin–orbit shift and, unless the value is vertical, zero-point energy. A member may never have been made. Each ion has the lowest form that any start reached. Other isomers weren't searched for, and may lie lower. Thresholds of attachment aren't checked against measurements."], "members": [{"member": "e⁻ + CHCl2Br → CHClBr + Cl⁻ (X = H)", "ωB97M-V": -0.4, "PBE0-D3(BJ)": -0.43, "r²SCAN-D4": -0.57, "B2GP-PLYP-D3(BJ)": -0.43, "CCSD(T)": -0.38}, {"member": "e⁻ + CFCl2Br → CFClBr + Cl⁻ (X = F)", "ωB97M-V": -0.35, "PBE0-D3(BJ)": -0.43, "r²SCAN-D4": -0.55, "B2GP-PLYP-D3(BJ)": -0.42, "CCSD(T)": -0.35}, {"member": "e⁻ + CCl2BrI → CClBrI + Cl⁻ (X = I)", "ωB97M-V": -0.68, "PBE0-D3(BJ)": -0.76, "r²SCAN-D4": -0.89, "B2GP-PLYP-D3(BJ)": -0.7, "CCSD(T)": -0.67}], "agreement": {"margin": 0.05, "all methods": {"on_each_member's_sign": {"agree": 3, "disagree": 0}, "on_each_pair's_order": {"agree": 2, "disagree": 0, "too_close_to_tell": 1}}, "PBE0-D3(BJ) against ωB97M-V": {"on_each_member's_sign": {"agree": 3, "disagree": 0}, "on_each_pair's_order": {"agree": 2, "disagree": 0, "too_close_to_tell": 1}, "mean_difference": -0.0633, "mean_absolute_difference_as_percent_of_the_mean_size": 13.3, "mean_absolute_difference_in_changes_between_members_as_percent_of_their_mean_size": 15.2}, "r²SCAN-D4 against ωB97M-V": {"on_each_member's_sign": {"agree": 3, "disagree": 0}, "on_each_pair's_order": {"agree": 2, "disagree": 0, "too_close_to_tell": 1}, "mean_difference": -0.193, "mean_absolute_difference_as_percent_of_the_mean_size": 40.6, "mean_absolute_difference_in_changes_between_members_as_percent_of_their_mean_size": 12.1}, "B2GP-PLYP-D3(BJ) against ωB97M-V": {"on_each_member's_sign": {"agree": 3, "disagree": 0}, "on_each_pair's_order": {"agree": 2, "disagree": 0, "too_close_to_tell": 1}, "mean_difference": -0.04, "mean_absolute_difference_as_percent_of_the_mean_size": 8.4, "mean_absolute_difference_in_changes_between_members_as_percent_of_their_mean_size": 15.2}, "CCSD(T) against ωB97M-V": {"on_each_member's_sign": {"agree": 3, "disagree": 0}, "on_each_pair's_order": {"agree": 2, "disagree": 0, "too_close_to_tell": 1}, "mean_difference": 0.01, "mean_absolute_difference_as_percent_of_the_mean_size": 2.1, "mean_absolute_difference_in_changes_between_members_as_percent_of_their_mean_size": 6.1}}}, {"quantity": "the threshold at 0 K of dissociative ionisation, in eV", "methods_and_checks": ["A threshold is the least energy that an electron has to bring for the parts at rest, with no barrier or resonance calculated, and a negative one means that the step gives out energy. Single points in PySCF, in a triple-zeta basis with diffuse functions (quadruple zeta for CCSD(T)), on ωB97X-D3(BJ) structures, with a shared spin–orbit shift and, unless the value is vertical, zero-point energy. A member may never have been made. Each ion has the lowest form that any start reached. Other isomers weren't searched for, and may lie lower. The check that follows covers only the members that are marked as within it. On 16 measured thresholds of dissociative ionisation (of halomethanes, three hydrides and three carbonyls), ωB97M-V is off by a mean of 0.25 eV (2.1%), which passes the limit of 3% that was set beforehand, as do its trends."], "members": [{"member": "e⁻ + CHCl2Br → CHClBr⁺ + Cl + 2 e⁻ (X = H)", "note": "It's within the check.", "ωB97M-V": 11.31, "PBE0-D3(BJ)": 11.31, "r²SCAN-D4": 11.22, "B2GP-PLYP-D3(BJ)": 11.21, "CCSD(T)": 11.31}, {"member": "e⁻ + CFCl2Br → CFClBr⁺ + Cl + 2 e⁻ (X = F)", "note": "It's within the check.", "ωB97M-V": 11.24, "PBE0-D3(BJ)": 11.21, "r²SCAN-D4": 11.15, "B2GP-PLYP-D3(BJ)": 11.15, "CCSD(T)": 11.28}, {"member": "e⁻ + CCl2BrI → CClBrI⁺ + Cl + 2 e⁻ (X = I)", "note": "It's within the check.", "ωB97M-V": 10.64, "PBE0-D3(BJ)": 10.52, "r²SCAN-D4": 10.4, "B2GP-PLYP-D3(BJ)": 10.47, "CCSD(T)": 10.6}], "agreement": {"margin": 0.05, "all methods": {"on_each_member's_sign": {"agree": 3, "disagree": 0}, "on_each_pair's_order": {"agree": 2, "disagree": 0, "too_close_to_tell": 1}}, "PBE0-D3(BJ) against ωB97M-V": {"on_each_member's_sign": {"agree": 3, "disagree": 0}, "on_each_pair's_order": {"agree": 3, "disagree": 0}, "mean_difference": -0.05, "mean_absolute_difference_as_percent_of_the_mean_size": 0.5, "mean_absolute_difference_in_changes_between_members_as_percent_of_their_mean_size": 17.9}, "r²SCAN-D4 against ωB97M-V": {"on_each_member's_sign": {"agree": 3, "disagree": 0}, "on_each_pair's_order": {"agree": 3, "disagree": 0}, "mean_difference": -0.14, "mean_absolute_difference_as_percent_of_the_mean_size": 1.3, "mean_absolute_difference_in_changes_between_members_as_percent_of_their_mean_size": 22.4}, "B2GP-PLYP-D3(BJ) against ωB97M-V": {"on_each_member's_sign": {"agree": 3, "disagree": 0}, "on_each_pair's_order": {"agree": 3, "disagree": 0}, "mean_difference": -0.12, "mean_absolute_difference_as_percent_of_the_mean_size": 1.1, "mean_absolute_difference_in_changes_between_members_as_percent_of_their_mean_size": 11.9}, "CCSD(T) against ωB97M-V": {"on_each_member's_sign": {"agree": 3, "disagree": 0}, "on_each_pair's_order": {"agree": 2, "disagree": 0, "too_close_to_tell": 1}, "mean_difference": 0.0, "mean_absolute_difference_as_percent_of_the_mean_size": 0.2, "mean_absolute_difference_in_changes_between_members_as_percent_of_their_mean_size": 11.9}}}, {"quantity": "the threshold at 0 K of dissociative attachment, with the electron on what remains, in eV", "methods_and_checks": ["A threshold is the least energy that an electron has to bring for the parts at rest, with no barrier or resonance calculated, and a negative one means that the step gives out energy. Single points in PySCF, in a triple-zeta basis with diffuse functions (quadruple zeta for CCSD(T)), on ωB97X-D3(BJ) structures, with a shared spin–orbit shift and, unless the value is vertical, zero-point energy. A member may never have been made. Each ion has the lowest form that any start reached. Other isomers weren't searched for, and may lie lower. Thresholds of attachment aren't checked against measurements."], "members": [{"member": "e⁻ + CHCl2Br → CHClBr⁻ + Cl (X = H)", "ωB97M-V": 1.65, "PBE0-D3(BJ)": 1.73, "r²SCAN-D4": 1.62, "B2GP-PLYP-D3(BJ)": 1.63, "CCSD(T)": 1.57}, {"member": "e⁻ + CFCl2Br → CFClBr⁻ + Cl (X = F)", "ωB97M-V": 1.02, "PBE0-D3(BJ)": 1.07, "r²SCAN-D4": 0.91, "B2GP-PLYP-D3(BJ)": 0.96, "CCSD(T)": 0.94}, {"member": "e⁻ + CCl2BrI → CClBrI⁻ + Cl (X = I)", "ωB97M-V": 0.67, "PBE0-D3(BJ)": 0.64, "r²SCAN-D4": 0.46, "B2GP-PLYP-D3(BJ)": 0.6, "CCSD(T)": 0.53}], "agreement": {"margin": 0.05, "all methods": {"on_each_member's_sign": {"agree": 3, "disagree": 0}, "on_each_pair's_order": {"agree": 3, "disagree": 0}}, "PBE0-D3(BJ) against ωB97M-V": {"on_each_member's_sign": {"agree": 3, "disagree": 0}, "on_each_pair's_order": {"agree": 3, "disagree": 0}, "mean_difference": 0.0333, "mean_absolute_difference_as_percent_of_the_mean_size": 4.8, "mean_absolute_difference_in_changes_between_members_as_percent_of_their_mean_size": 11.2}, "r²SCAN-D4 against ωB97M-V": {"on_each_member's_sign": {"agree": 3, "disagree": 0}, "on_each_pair's_order": {"agree": 3, "disagree": 0}, "mean_difference": -0.117, "mean_absolute_difference_as_percent_of_the_mean_size": 10.5, "mean_absolute_difference_in_changes_between_members_as_percent_of_their_mean_size": 18.4}, "B2GP-PLYP-D3(BJ) against ωB97M-V": {"on_each_member's_sign": {"agree": 3, "disagree": 0}, "on_each_pair's_order": {"agree": 3, "disagree": 0}, "mean_difference": -0.05, "mean_absolute_difference_as_percent_of_the_mean_size": 4.5, "mean_absolute_difference_in_changes_between_members_as_percent_of_their_mean_size": 5.1}, "CCSD(T) against ωB97M-V": {"on_each_member's_sign": {"agree": 3, "disagree": 0}, "on_each_pair's_order": {"agree": 3, "disagree": 0}, "mean_difference": -0.1, "mean_absolute_difference_as_percent_of_the_mean_size": 9.0, "mean_absolute_difference_in_changes_between_members_as_percent_of_their_mean_size": 6.1}}}]}